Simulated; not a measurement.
{"step": "SiF2CH3* → CH3* + SiF2*", "face": "tetragonal MoSi₂(112)", "about": "Part of a network of reactions for the thermal atomic layer deposition of MoSi2 on itself. The slab was cut from the crystal at rev-vdW-DF2's lattice (a = 3.215, c = 7.867 Å), and is 8.3 Å thick, with its lowest 57% of atoms held and Si outermost. In rev-vdW-DF2 it had the lowest surface energy of 19 endings of 9 low-index faces that aren't polar, each in its smallest cell, at chemical potentials midway between those of the film's equilibria with its two neighbouring solids. In rev-vdW-DF2's tests of this slab with Cl, CO and an adatom, a finer k-mesh than the energies' moved an energy of adsorption by up to 0.02 eV (1.8%), a wider cell (where the site was the same) by 0.03 eV (2.3%), and more held layers by 0.09 eV (7.4%), where the percentages are of those energies' mean size. Its outer atoms shift off their symmetric places, in patterns that lie within 0.02 eV a cell of one another. The film is taken to be this form of the crystal, though it may grow in another, or be amorphous.", "method": "Plane-wave PAW DFT in our DFT code. rev-vdW-DF2 made the structures and vibrations, from starts that learned potentials proposed, and r²SCAN+rVV10, optB88-vdW and RPBE are single points on those structures. optB88-vdW is close kin to rev-vdW-DF2, so their agreement shows little, and RPBE has no dispersion, so it binds large fragments too weakly. A star marks what is adsorbed. Each fragment is alone in its cell on a clean face, where a film that grows is crowded and rough. Energies are electronic, with no zero-point energy unless they say so. The slab is Mo24Si60, with its lowest 48 atoms held, in a cell of 1.24 nm² by 25 Å, with a dipole correction. Its k-mesh is 2×2 shifted for structures and 3×3 for energies, which are extrapolated from a Gaussian smearing of 0.2 eV. Each energy had a search for lower electronic states. rev-vdW-DF2's also tested for a magnet, and the other methods have spin only where it found one. Wavenumbers are with the slab held still, so by the reduced mass the stretch of a bond to one of its atoms is too low, by up to about half where that atom is much the lighter. Reactants and products are each at their lowest found, and apart, from runs that aren't among those timed here. Atoms count as bonded within 1.22 times the sum of their covalent radii plus 0.1 Å, and hollows of different stacking aren't told apart.", "search": "The learned potential PET-MAD began 18 scans and 40 guesses with the bonds half made, and refined the lowest, which it also tried at 24 other places. Another learned potential climbed from 32 copies of the lowest tops. DFT tried 2 of the lowest paths, and a lower one may exist. Moves between sites and conformers are taken to be faster than the step. One calculator jumped between all these structures, which is the likely cause of any warning on its trajectory's energy.", "known_errors": ["Against 15 barriers of small molecules on Ru, Rh, Ir and NiAl, derived from measurements (three are those of functionals that match molecular beams, one of them RPBE), the mean absolute error was 0.41 eV (46% of the mean size) in rev-vdW-DF2, 0.50 (55%) in r²SCAN+rVV10, 0.35 (39%) in optB88-vdW and 0.16 (18%) in RPBE. On average rev-vdW-DF2 put the 7 from the gas 0.56 eV (77%) too low, the 5 splittings on the surface 0.29 eV (31%) too low and the 3 recombinations 0.28 eV (22%) too high. In rev-vdW-DF2, 29 differences between them of over 0.2 eV (0.87 on average) were 58% off, and 86% had the right sign. So rev-vdW-DF2 missed our pass mark (0.2 eV and 25%, with differences under 50% off and 85% right in sign). RPBE met it. Trends between faces are barely tested. No measured case had a halogen, a precursor or a large ligand, or was on Mo or a silicide.", "A random 162 steps were searched again on PET-MAD alone, about three times as hard and from another seed. In rev-vdW-DF2 its top was over 0.1 eV lower (about 14% of a typical barrier) in 24, and that much higher in 11. Only 10 of the lower ones were converged saddles that lead to the products, and those were at most 0.5 eV lower.", "As a test of the program alone, VASP made r²SCAN+rVV10 single points on the same structures for 1099 steps of smaller fragments without spin. Its barriers differed from our DFT code's by a mean 0.004 eV (0.6% of their mean size), and by at most 0.03."], "outcome": "On the lowest proposed path DFT couldn't converge this step's saddle, so the barrier is only an estimate, which may be too high or too low. The top is no stationary point: DFT relaxed it with its reacting coordinates held where PET-MAD's path was highest, and with springs on any other bond within the adsorbate that was about to part. ", "reaction_energy_eV": {"rev-vdW-DF2": -0.07, "r²SCAN+rVV10": -0.14, "optB88-vdW": -0.01, "RPBE": 0.13, "range": "0.27 eV, of values near zero (0.13 eV without RPBE)", "signs": "differ, but only by RPBE's"}, "in_rev-vdW-DF2": {"apart": {"SiF2CH3*": "Si to 1 Si", "CH3*": "C to 1 Si", "SiF2*": "Si to 1 Mo and 1 Si"}, "at_the_top": {"bonds_to_the_slab_Å": {"C1–Si(s)": [2.27], "Si5–Si(s)": [2.48], "Si5–Mo(s)": [2.49]}, "own_bonds_Å": {"C1–H2": 1.1, "C1–H3": 1.1, "C1–H4": 1.11, "C1–Si5": 2.06, "Si5–F6": 1.62, "Si5–F7": 1.62}, "bader_charge_e": -0.35, "bader_charges_e": {"C1": -0.79, "H2": 0.06, "H3": 0.05, "H4": 0.08, "Si5": 1.97, "F6": -0.87, "F7": -0.86}, "work_function_eV": {"clean": 4.58, "with_it": 4.5}, "d_band_centre_of_the_bonded_atoms_when_clean_eV": -0.28, "largest_move_of_a_slab_atom_Å": 0.3, "wavenumbers_cm-1": "91i 44 76 137 172 190 204 254 317 387 431 641 705 780 819 1211 1365 1389 2912 2964 3033"}}, "run_times": ["a search for a fragment's poses with the learned potential PET-MAD (91 atoms): 665 s on 16 vCPUs (AMD EPYC).", "a search for a step's saddles with the learned potential PET-MAD (91 atoms): 1,640 s on 16 vCPUs (AMD EPYC).", "rev-vdW-DF2 search for a saddle and its ends in our DFT code, with the learned potential PET-MAD choosing the steps, 2 runs (91 atoms): 484 to 2,371 s each on 16 vCPUs (AMD EPYC).", "rev-vdW-DF2 relaxation of a slab in our DFT code (84 atoms): 23 s on 16 vCPUs (AMD EPYC).", "rev-vdW-DF2 single point on a slab in our DFT code, with a search for lower electronic states, 3 runs (84 to 91 atoms): 16 to 303 s each on 16 vCPUs (AMD EPYC).", "r²SCAN+rVV10 single point on a slab in our DFT code, with a search for lower electronic states, 2 runs (84 to 91 atoms): 92 to 184 s each on 16 vCPUs (AMD EPYC).", "optB88-vdW single point on a slab in our DFT code, with a search for lower electronic states, 2 runs (84 to 91 atoms): 29 to 63 s each on 16 vCPUs (AMD EPYC).", "RPBE single point on a slab in our DFT code, with a search for lower electronic states, 2 runs (84 to 91 atoms): 38 to 41 s each on 16 vCPUs (AMD EPYC).", "searches for saddles and their ends with a learned potential, and not DFT (91 atoms): 17 s on one shared H100.", "rev-vdW-DF2 force constants of an adsorbate by finite differences in our DFT code, 2 runs (91 atoms): 313 to 351 s each on 16 vCPUs (AMD EPYC)."]}